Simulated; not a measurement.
{"formula": "TlSbS2", "space_group": "P-1", "property": "the electronic and static permittivities, Born charges and optical vibrations at Γ", "method": {"name": "the dielectric response, starting from the crystal as relaxed in r²SCANh", "program": "our DFT code", "run_in": "r²SCANh", "by_quantity": ["birefringence: r²SCANh, of the electrons alone, at long wavelengths; in size", "refractive index: r²SCANh, of the electrons alone, at long wavelengths"], "in_general": "Perturbation theory gives the electronic permittivity and, except in most magnets, the Born charges. Where it can't take the ground state's functional, another stands in. Harmonic vibrations give the ions' part. Against measurements, r²SCAN's electronic permittivity was typically 5% off (HSE06's 2%), at worst 31% high or 66% low, and the top frequency 3%. Across 120 crystals, r²SCAN's static permittivity was typically 4% off below 20, and 21% above. Our DFT code gives the electrons' response and force constants. A repeat uses VASP. Our own scripts take slopes where runs give only forces or Berry phases, impose symmetry and sum rules, find the modes, and apply Gonze and Lee's formulas.", "caveats": ["Our DFT code calculated the response to a field and the vibrations at Γ by perturbation theory in r²SCANh, for the relaxed crystal. The force constants come from a coarser k-mesh than usual, and are corrected by the change that r²SCAN shows between the two. The field's k-mesh was a little too coarse. So the response is corrected by two thirds of the change that r²SCAN shows from that mesh to a converged one, since HSE06's electronic permittivity changed by about that share in our tests."]}, "structure": {"cell": {"a": 6.257, "b": 6.466, "c": 11.845, "alpha": 101.04, "beta": 97.61, "gamma": 104.01}, "sites": [["Tl", "2i", 0.0621, 0.3063, 0.1624], ["Tl", "2i", 0.4026, 0.7193, 0.5862], ["Sb", "2i", 0.0949, 0.2068, 0.6563], ["Sb", "2i", 0.4747, 0.7917, 0.095], ["S", "2i", 0.0853, 0.1805, 0.4055], ["S", "2i", 0.1296, 0.2047, 0.8792], ["S", "2i", 0.488, 0.8187, 0.8634], ["S", "2i", 0.5088, 0.7871, 0.3254]], "relaxed_in": "r²SCANh", "starting_structure": "a measured one from the Crystallography Open Database"}, "values": {"electronic_permittivity": 7.81, "static_permittivity": 69.9, "refractive_index": 2.795, "birefringence": 0.601, "lowest_optical_vibration_at_Γ_in_cm⁻¹": 23, "highest_vibration_at_Γ_without_the_longitudinal_shift_in_cm⁻¹": 346, "highest_vibration_at_Γ_with_the_longitudinal_shift_in_cm⁻¹": 359}, "notes_on_the_results": {"notes": ["Our DFT code calculated the response to a field and the vibrations at Γ by perturbation theory in r²SCANh, for the relaxed crystal. The force constants come from a coarser k-mesh than usual, and are corrected by the change that r²SCAN shows between the two. The field's k-mesh was a little too coarse. So the response is corrected by two thirds of the change that r²SCAN shows from that mesh to a converged one, since HSE06's electronic permittivity changed by about that share in our tests. Uncorrected, its mean is 7.67.", "Electronic permittivity ε∞, with the ions held: principal values of 6.50, 7.01 and 9.93, with a mean of 7.81. Well below the gap and above the vibrations, the mean gives a refractive index of 2.795, and the birefringence is 0.601. Light that passes straight through the layers has indices of 2.646 and 3.150, which differ by 0.505.", "Born charges in e, as means over directions, with their range over an element's sites: Tl +2.17, Sb +3.14 to +3.34, S −2.83 to −2.57.", "Static permittivity, with the ions free and the cell held: principal values of 12.5, 18.2 and 179, with a mean of 69.9. For a field straight across the layers it is 12.6. Of the 62.1 that the ions add to the mean, 31.7 comes from the vibration at 23 cm⁻¹ (kinetic energy 45% Tl, 41% Sb and 14% S), 8.53 from that at 99 cm⁻¹ (65% S and 32% Sb) and 7.39 from that at 48 cm⁻¹ (49% Tl, 26% Sb and 25% S). The polar vibrations' mean frequency, weighted by what each adds and taken over inverse squares, is 30 cm⁻¹.", "Optical vibrations at Γ, without the longitudinal shift, run from 23 to 346 cm⁻¹, and number 45. The lowest one's kinetic energy is 45% Tl, 41% Sb and 14% S, and the highest one's 81% S and 19% Sb. With the field that a long polar wave brings, the highest frequency in any direction is 359 cm⁻¹."]}, "run_times": {"this_calculation": ["Our DFT code, r²SCANh DFPT Γ-point phonons with their ground state (16 atoms, 12 k-points): 31 min on 32 vCPUs (Intel Xeon).", "Our DFT code, r²SCAN DFPT Γ-point phonons with their ground state, 2 runs (16 atoms): 3.5 min (12 k-points) and 8.9 min (40 k-points) on 16 vCPUs (AMD EPYC).", "Our DFT code, r²SCANh single point (16 atoms, 18 k-points): 93 s on 16 vCPUs (Intel Xeon).", "Our DFT code, r²SCANh DFPT permittivity and Born charges with their ground state, 2 runs (16 atoms): 10 min (18 k-points) and 8.7 h (50 k-points) on 32 vCPUs (Intel Xeon).", "Our DFT code, r²SCAN DFPT permittivity and Born charges with their ground state, 3 runs (16 atoms): from 46 s (18 k-points) to 9.1 min (40 k-points, 256-point k-mesh for the field's response in a reduced basis) on 16 vCPUs, summing to 12 min.", "Together these used 309 vCPU-hours."]}}